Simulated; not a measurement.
{"material": "amorphous ZnSnO₃", "defect": "interstitial F", "method": "These results are calculated by density functional theory, in the hybrid HSE06 unless a key names another functional. The film is modelled by 6 periodic cells, with no surface, which were chosen from 8 for a low energy and a wide gap. First the learned potential PET-MAD-S 1.6 quenched them from the melt at about 60 K/ps, with springs to keep hot anions from pairing. r²SCAN then aged each by keeping whichever of over 100 local disturbances lowered it, and r²SCAN+rVV10 relaxed it to zero stress. Plain r²SCAN then relaxed its atoms once more. Each site is a random hollow of a cell. The film only relaxes about the defect, and isn't melted or annealed with it, so an impurity that was there during growth may be bonded otherwise. The search can move the defect by a bond or more, and to another place at each charge. Our plane-wave PAW DFT code relaxed each charge at fixed volume and spin, first in r²SCAN (500 eV) from distorted starts and from the neighbouring charges' structures, and then in HSE06 (450 eV) from the best of those, at the k-point (¼, ¼, ¼), with Γ too for the band edges. Spin–orbit coupling and zero-point motion are left out. Charged cells have Kumagai and Oba's correction, and vertical levels that of Gake et al., both in our own code, with the film's dielectric constants from perturbation theory in r²SCAN, at Γ in one to three of its cells.", "known_error": "In our tests, mostly on vacancies, H and main-group guests in oxides and nitrides, a site's thermodynamic level in HSE06 moved by 0.05 eV in VASP at the same structures (root mean square), by 0.2 in a cell four times as large, and by 0.2 with 60% more starts, which moved a mean of six sites by 0.1. Most hardly moved, and a few by 1 eV or more. Those starts moved HSE06's vertical levels by 0.4 eV, and formation energies in both HSE06 and r²SCAN by 0.2, apart from two sites in Si₃N₄. Where we compared them, HSE06's gaps of such cells lay from about 1.5 eV under measured ones (SiO₂ and AlN) to about 1 over (Nb₂O₅), so whether a level near an edge is in a real film's gap isn't settled.", "check_against_measurements": "In HSE06, eleven vertical levels in amorphous oxides were 0.9 eV from measured absorption, photoemission and detrapping energies (root mean square), which misses our bar of 0.6, though an absorption also has the attraction that these leave out. The error in a change was 1.2 eV, against 2.1 for predicting none. HSE06's thermodynamic levels in two silicate glasses failed against redox potentials in melts: under 80% of pairs were in order, and changes were worse than predicting none. A melt compensates each charge and these cells don't, and the errors follow the defect's charge, by about 1 eV for each unit.", "definitions": "A level is the Fermi level at which two relaxed charges are equal in energy, whatever barrier lies between them. A vertical level keeps the atoms of its first charge, and has no attraction between electron and hole. Each method's edges are its own highest filled and lowest empty levels of the same cell with nothing added. They can be tail states, and they and the film's own traps can lie on the miscoordinated atoms that a fast quench leaves. U is the level at which a charge gains an electron less that at which it loses one. It is given only at sites where every carrier is on or beside the defect, so its mean needn't be the difference of the mean levels. A carrier counts as spread if under about half of it lies in a sphere of 15 atoms' volume. So small a cell can't hold a shallow, hydrogen-like state. A state with no unpaired electron is spin-restricted. Each method has its own state of each charge, which is the lowest that it found, except that one with a spread carrier has to be 0.7 eV lower to count, and one with a carrier trapped elsewhere 0.5 eV. Charges that weren't tried can be lower, as the film itself can trap further carriers. A bond is any contact within 0.45 Å of the covalent radii's sum that no third atom bridges at over 80°. Formation energies have the Fermi level at the method's own valence edge, and exchange atoms with F₂ molecules. They leave out what the glass itself gained, where undoing the defect shows a gain. An atom's spin or share is that in its Voronoi cell.", "charges_tried": ["0", "−1"], "site": "4 of 6", "place_angstrom": [8.67, 2.0, 0.07], "the_host_cells_atoms_by_number_of_bonds_in_r2scan": {"O": {"2": 1, "3": 41, "4": 21}, "Sn": {"5": 6, "6": 15}, "Zn": {"3": 2, "4": 13, "5": 5, "6": 1}}, "structure_before_relaxing_made_from_the_r2scan_host": {"lattice_angstrom": [[10.878, 0.006, -0.156], [0.005, 10.866, -0.196], [-0.155, -0.196, 11.021]], "positions_angstrom": {"O1": [0.79, 6.66, 10.83], "O2": [1.73, 5.79, 3.19], "O3": [7.21, 0.14, 10.57], "O4": [5.81, 7.88, 1.13], "O5": [3.27, 4.72, 0.95], "O6": [8.1, 3.41, 1.06], "O7": [7.41, 4.2, 3.84], "O8": [0.83, 9.95, 6.44], "O9": [6.06, 5.36, 0.5], "O10": [10.7, 8.04, 2.7], "O11": [5.82, 1.5, 4.81], "O12": [10.4, 9.46, -0.04], "O13": [7.5, 3.48, 9.47], "O14": [6.75, 4.44, 6.76], "O15": [9.87, 5.52, 4.72], "O16": [2.96, 7.8, 2.01], "O17": [8.99, 9.56, 7.73], "O18": [9.81, 4.6, 7.81], "O19": [7.84, 8.43, 10.53], "O20": [10.19, 10.76, 4.23], "O21": [3.3, 8.38, 7.54], "O22": [1.54, 9.89, 9.2], "O23": [3.86, 0.44, 8.86], "O24": [8.97, 5.85, 9.97], "O25": [3.76, -0.02, 6.11], "O26": [9.73, 0.83, 9.32], "O27": [2.49, 2.2, 0.4], "O28": [3.95, 6.12, 5.53], "O29": [7.35, 7.23, 4.54], "O30": [10.14, 4.3, 2.32], "O31": [4.91, 6.12, 2.88], "O32": [1.84, 1.92, 5.36], "O33": [6.5, 1.12, 7.86], "O34": [8.63, 6.58, 1.6], "O35": [1.5, 3.01, 2.9], "O36": [5.41, 2.82, 1.73], "O37": [4.01, 3.56, 3.97], "O38": [3.8, 2.98, 6.84], "O39": [7.75, 9.29, 2.17], "O40": [5.23, 10.65, 1.62], "O41": [3.5, 1.09, 3.16], "O42": [1.72, 4.1, 8.83], "O43": [4.67, 3.0, 9.84], "O44": [4.52, 8.79, 3.88], "O45": [7.25, 10.03, 5.17], "O46": [1.22, 1.34, 7.93], "O47": [6.4, 6.35, 9.11], "O48": [6.02, 8.67, 7.16], "O49": [8.35, 6.66, 7.02], "O50": [9.0, 1.54, 6.76], "O51": [5.23, 9.17, 9.79], "O52": [10.28, 2.73, 4.35], "O53": [3.89, 5.8, 8.02], "O54": [3.52, 7.13, 10.26], "O55": [10.76, 1.19, 1.8], "O56": [1.66, 10.2, 3.4], "O57": [9.75, 8.15, 5.33], "O58": [1.45, 4.71, 5.99], "O59": [1.88, 7.72, 5.15], "O60": [2.55, 10.08, 0.68], "O61": [0.76, 6.72, 7.92], "O62": [7.9, 1.26, 2.95], "O63": [10.71, 3.93, 10.73], "Sn64": [6.34, 3.48, 0.01], "Sn65": [9.3, 4.96, 0.64], "Sn66": [7.91, 8.45, 6.25], "Sn67": [0.55, 4.47, 4.11], "Sn68": [7.85, 5.16, 8.32], "Sn69": [3.32, 6.93, 3.86], "Sn70": [8.88, 9.98, 9.74], "Sn71": [2.45, 6.61, 6.84], "Sn72": [6.51, 9.68, 0.46], "Sn73": [4.84, 7.52, 8.68], "Sn74": [3.37, 2.98, 2.11], "Sn75": [4.36, 6.45, 0.9], "Sn76": [10.35, 0.28, 7.44], "Sn77": [3.89, 1.79, 5.08], "Sn78": [1.74, 3.07, 7.1], "Sn79": [3.5, 9.91, 2.43], "Sn80": [8.72, 3.0, 3.04], "Sn81": [0.16, 5.34, 9.41], "Sn82": [0.42, 9.03, 4.6], "Sn83": [2.56, 10.3, 7.49], "Sn84": [0.66, 1.23, 3.84], "Zn85": [7.7, 5.4, 5.32], "Zn86": [4.86, 2.05, 8.22], "Zn87": [1.83, 8.23, 10.15], "Zn88": [8.21, 1.94, 8.58], "Zn89": [8.4, 10.45, 3.55], "Zn90": [10.22, 6.28, 6.47], "Zn91": [2.9, 3.63, 10.24], "Zn92": [9.32, 8.44, 1.23], "Zn93": [9.17, 6.95, 3.56], "Zn94": [4.89, 4.78, 6.7], "Zn95": [0.6, 2.69, 0.96], "Zn96": [7.25, 1.08, 6.02], "Zn97": [5.64, 4.38, 3.31], "Zn98": [5.23, 9.6, 5.56], "Zn99": [7.25, 6.86, -0.06], "Zn100": [0.74, 10.53, 1.01], "Zn101": [2.76, 0.31, 10.47], "Zn102": [5.98, 1.25, 2.86], "Zn103": [1.1, 6.97, 1.72], "Zn104": [6.34, 7.88, 3.04], "Zn105": [5.85, 10.46, 8.57], "F106": [8.67, 2.0, 0.07]}}, "gap_in_hse06_ev": 2.5, "gap_in_r2scan_ev": 1.29, "levels": [{"charges": "0/−1", "above_valence_edge_in_hse06_ev": 1.11, "below_conduction_edge_in_hse06_ev": 1.39, "above_valence_edge_in_r2scan_ev": 0.25, "notes_on_hse06": ["Here the spin changes on the atoms beside the F, and hardly on the F itself."]}], "vertical_levels": [{"from_charge": "0", "to_charge": "−1", "above_valence_edge_in_hse06_ev": 2.73, "below_conduction_edge_in_hse06_ev": -0.24, "notes_on_hse06": ["Here it lies within the conduction band."]}], "states_in_hse06": [{"charge": "0", "unpaired_electrons": 1, "carriers": "on or beside the defect", "lowest_of_the_charges_tried_at_fermi_levels": "below 1.11 eV", "formation_energy_in_hse06_ev": -0.67, "formation_energy_in_r2scan_ev": -0.99, "bonds_of_the_added_F": "Zn at 2.04, Zn at 2.06, Zn at 2.07 Å", "atoms_with_most_spin": [{"atom": "O22", "spin": 0.9, "from_the_added_atom_angstrom": 2.4, "bonds": "Zn at 1.99, Sn at 2.13 Å"}], "unpaired_electrons_tried_in_either_method": [1], "starts": {"HSE06": 1, "r²SCAN": 21}, "largest_force_ev_per_angstrom": 0.036, "relaxed_positions_of_atoms_that_moved_over_0.15_angstrom": {"O22": [1.38, 9.45, 9.02], "O23": [3.71, 0.41, 8.92], "O26": [9.56, 0.81, 9.16], "O27": [2.67, 2.33, 0.51], "Sn74": [3.37, 3.1, 2.2], "Sn76": [10.24, 0.28, 7.31], "Zn87": [1.94, 8.12, 10.39], "Zn95": [0.66, 2.46, 0.62], "Zn101": [2.93, 0.45, 10.66], "F106": [11.92, 0.84, -0.73]}}, {"charge": "−1", "unpaired_electrons": 0, "lowest_of_the_charges_tried_at_fermi_levels": "above 1.11 eV", "formation_energy_in_hse06_ev": 0.43, "formation_energy_in_r2scan_ev": -0.74, "correction_included_in_hse06_ev": 0.06, "bonds_of_the_added_F": "Zn at 1.98, Zn at 2.00, Zn at 2.09 Å", "other_minima": [{"uncorrected_energy_over_this_in_hse06_ev": 0.22, "unpaired_electrons": 0}], "unpaired_electrons_tried_in_either_method": [0], "starts": {"HSE06": 2, "r²SCAN": 12}, "largest_force_ev_per_angstrom": 0.029, "relaxed_positions_of_atoms_that_moved_over_0.15_angstrom": {"O12": [10.26, 9.53, -0.08], "O23": [3.73, 0.53, 8.91], "O26": [9.46, 0.78, 9.1], "O27": [2.7, 2.3, 0.51], "O46": [1.08, 1.34, 7.83], "O48": [5.99, 8.5, 7.09], "O50": [8.89, 1.53, 6.61], "O55": [10.64, 1.29, 1.98], "O60": [2.4, 10.11, 0.76], "Sn70": [8.76, 9.96, 9.64], "Sn76": [10.23, 0.27, 7.29], "Sn80": [8.81, 2.89, 2.98], "Zn88": [8.09, 1.99, 8.43], "Zn96": [7.14, 0.97, 6.0], "Zn100": [0.55, 10.71, 0.88], "Zn101": [2.54, 0.38, 10.49], "Zn105": [5.71, 10.62, 8.76], "F106": [11.59, 1.22, -0.52]}}]}